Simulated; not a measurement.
{"formula": "Sr2FeReO6", "space_group": "C2/m", "property": "phonon spectrum", "method": {"name": "harmonic phonons by finite displacements in r²SCAN+U", "program": "Our DFT code for the forces and phonopy 4.13 for the interpolation, with our own scripts for the force constants and sums", "known_error": "In our tests of r²SCAN, 11 of 136 crystals with a measured structure had an imaginary mode, and in 7 crystals whose lowest mode was at 20i to 73i cm⁻¹, VASP's lay within 9 cm⁻¹ of it."}, "notes": ["The force constants are from frozen waves at 6 distinct wavevectors, on a superlattice that is at least 11 Å across.", "The electrons are smeared by 0.15 eV, which weakens any anomaly that comes from the Fermi surface.", "The zone's boundary is listed only where a wave doubles the cell.", "The forces are those of its calculated ferrimagnetic order at 0 K.", "r²SCAN can invent an imaginary mode in a magnetic metal: in our test it gave a stable ferromagnet (hcp Co) a large one, in two programs.", "The k-points can move a metal's low modes far: in our tests a denser mesh raised one by half in one metal, and made a large imaginary one real in another.", "The dispersion's lines are in the reciprocal axes of the conventional cell, and run from Γ up to the wave that doubles the primitive cell. A point with * is interpolated, which is least sure for the lowest branches, and can make a real mode imaginary.", "A negative frequency is an imaginary one.", "Wavevectors q are in the reciprocal axes of the conventional cell. After ≡ comes the shortest equivalent one.", "The values leave out spin–orbit coupling.", "The remaining notes are on the crystal's structure and ground state.", "The magnetic orders were compared without spin–orbit coupling, which is strong on Re, and can change which is lowest.", "r²SCAN+U can choose the wrong magnetic order, or give one to a crystal that really has none.", "With a U, an order of the d orbitals can distort a crystal far more than it really does."], "caution": "Some of these results are doubtful; see the notes after them.", "values": {"has_imaginary_modes": true, "most_imaginary_frequency_cm-1": -231, "most_imaginary_at": "q = (1, 0, 1/2)", "highest_frequency_cm-1": 729, "optical_frequencies_at_gamma_cm-1": [38, 49, 125, 128, 135, 139, 140, 152, 181, 213, 223, 235, 256, 280, 289, 318, 328, 331, 396, 405, 413, 532, 595, 615, 618, 638, 729], "frequencies_at_zone_boundary_cm-1": {"q = (1, 0, 1/2)": [-231, 40, 84, 93, 93, 99, 121, 131, 132, 134, 136, 217, 221, 231, 231, 242, 285, 286, 289, 345, 365, 369, 378, 425, 426, 477, 609, 612, 639, 666], "q = (0, 0, 1/2)": [29, 77, 94, 99, 102, 124, 127, 134, 135, 139, 209, 210, 219, 219, 240, 272, 292, 302, 327, 362, 362, 368, 375, 426, 429, 609, 611, 620, 645, 654], "q = (1/2, 1/2, 1/2)": [71, 85, 87, 97, 98, 113, 137, 153, 159, 164, 175, 186, 212, 230, 233, 238, 276, 292, 336, 354, 356, 386, 410, 424, 546, 562, 591, 616, 668, 685], "q = (1/2, 1/2, 0)": [72, 81, 87, 97, 102, 108, 139, 154, 162, 162, 174, 188, 211, 218, 239, 249, 267, 301, 336, 361, 370, 389, 402, 420, 554, 559, 586, 607, 676, 685], "q = (1, 0, 0) ≡ (0, 1, 0)": [81, 87, 90, 94, 100, 107, 121, 126, 141, 181, 202, 206, 213, 223, 228, 267, 293, 299, 345, 350, 360, 362, 363, 433, 441, 609, 619, 627, 634, 666]}, "dispersion_cm-1": {"(ζ, 0, 0)": {"ζ = 0": [0, 0, 0, 38, 49, 125, 128, 135, 139, 140, 152, 181, 213, 223, 235, 256, 280, 289, 318, 328, 331, 396, 405, 413, 532, 595, 615, 618, 638, 729], "ζ = 1/2*": [82, 82, 93, 98, 104, 111, 132, 144, 148, 154, 171, 193, 210, 220, 245, 262, 293, 296, 331, 332, 385, 392, 400, 425, 498, 572, 603, 638, 664, 682], "ζ = 1": [81, 87, 90, 94, 100, 107, 121, 126, 141, 181, 202, 206, 213, 223, 228, 267, 293, 299, 345, 350, 360, 362, 363, 433, 441, 609, 619, 627, 634, 666]}, "(0, ζ, 0)": {"ζ = 0": [0, 0, 0, 38, 49, 125, 128, 135, 139, 140, 152, 181, 213, 223, 235, 256, 280, 289, 318, 328, 331, 396, 405, 413, 532, 595, 615, 618, 638, 729], "ζ = 1/2*": [53, 54, 80, 101, 107, 119, 123, 126, 131, 154, 161, 182, 205, 226, 237, 262, 283, 294, 326, 332, 371, 385, 396, 427, 479, 566, 613, 636, 646, 705], "ζ = 1": [81, 87, 90, 94, 100, 107, 121, 126, 141, 181, 202, 206, 213, 223, 228, 267, 293, 299, 345, 350, 360, 362, 363, 433, 441, 609, 619, 627, 634, 666]}, "(0, 0, ζ)": {"ζ = 0": [0, 0, 0, 38, 49, 125, 128, 135, 139, 140, 152, 181, 213, 223, 235, 256, 280, 289, 318, 328, 331, 396, 405, 413, 532, 595, 615, 618, 638, 729], "ζ = 1/4*": [30, 59, 66, 72, 113, 118, 120, 128, 132, 145, 152, 184, 220, 224, 243, 264, 285, 292, 328, 332, 368, 403, 405, 412, 494, 593, 608, 614, 634, 691], "ζ = 1/2": [29, 77, 94, 99, 102, 124, 127, 134, 135, 139, 209, 210, 219, 219, 240, 272, 292, 302, 327, 362, 362, 368, 375, 426, 429, 609, 611, 620, 645, 654]}}, "density_of_states": {"bin_width_cm-1": 40, "percent_of_modes": [1, 5, 14, 13, 7, 10, 6, 6, 7, 7, 6, 1, 1, 1, 2, 6, 5, 2, 0], "percent_imaginary": 0.5}, "mean_frequency_cm-1": null, "zero_point_energy_meV_per_atom": null, "vibrational_entropy_J_per_K_mol_atoms": null, "isochoric_heat_capacity_J_per_K_mol_atoms": null}, "structure": {"cell": {"a": 7.812, "b": 8.083, "c": 5.539, "beta": 134.62}, "sites": [["Sr", "4g", 0, 0.2487, 0], ["Fe", "2c", 0, 0, 0.5], ["Re", "2d", 0, 0.5, 0.5], ["O", "4h", 0, 0.2622, 0.5], ["O", "4i", 0.2148, 0, 0.4181], ["O", "4i", 0.3042, 0, 0.026]], "relaxed_in": "r²SCAN+U (U = 2.5 eV on Fe)", "starting_structure": "a calculated one from the Materials Project"}, "ground_state": {"method": "r²SCAN+U", "program": "our DFT code", "energy_above_hull_meV_per_atom": 0, "magnetic_order": "ferrimagnetic"}, "notes_on_the_results": {"notes": ["The imaginary modes weren't calculated again with more k-points, although too few can make one where the bands are steep.", "There are imaginary modes at 1 of the 6 wavevectors that were calculated. The lowest calculated mode is 231i cm⁻¹ at q = (1, 0, 1/2). It has 100% of its kinetic energy on O. O moves furthest. So the crystal, as calculated, would distort at 0 K, unless zero-point motion prevents it. Heat can make such a structure stable, which harmonic phonons can't show.", "The sums over the modes don't count as values, since they need every mode to be real. With every imaginary mode, which is 0.5% of all, taken as a real one of the same size, the sums over the zone give a mean frequency of 294 cm⁻¹, a zero-point energy of 54.7 meV per atom, and at 298 K an entropy of 24.3 and a heat capacity of 20.5 J/(K·mol of atoms).", "It's calculated as a metal, without LO–TO splitting, so if the real crystal has a gap, the top of each band of modes may be too low.", "Its d or f orbitals are ordered, and how its modes split depends on which of their states the search found.", "The remaining notes are on the crystal's structure and ground state.", "The crystal's relaxation began in space group I4/m with 10 atoms in the primitive cell, and didn't keep that symmetry.", "The crystal comes out as a metal with its U, which suits insulators: a U favours moments, and an order of charges or orbitals that would open a gap can be missed."]}, "run_times": {"this_property": ["Our DFT code, r²SCAN+U single point, 92 runs (spin-polarised): from 68 s (10 atoms, 840 k-points) to 6.2 min (20 atoms, 420 k-points) on 16 vCPUs, summing to 5.3 h.", "phonopy, phonon spectrum and thermal properties from given force constants (10 atoms): 3 s on 4 vCPUs (Intel Xeon).", "phonopy, phonon density of states from given force constants (10 atoms): 3 s on 4 vCPUs (Intel Xeon).", "phonopy, phonon dispersion from given force constants (10 atoms): 2 s on 4 vCPUs (Intel Xeon).", "Together these used 85 vCPU-hours."]}}